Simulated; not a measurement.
{"reaction": "[In(H₂O)₆]³⁺ + HO₂⁻ ⇌ [In(HO₂)(H₂O)₅]²⁺ + H₂O", "what": "Binding of HO₂⁻, to give In(III) with 1 × peroxide, at a net charge of +2", "ligand": {"name": "peroxide", "as_a_neutral_molecule": "H₂O₂", "SMILES_without_its_movable_protons,_and_with_its_donors_numbered": "[O-:1][O-:2]"}, "about": "An equilibrium in water at 25 °C and infinite dilution, of the sort that decides what wet etches, cleans and polishes dissolve and keep in solution. A complex here has one central atom, and is given in its lowest form found, with whatever number of bound waters that has. Ions and ligands are crossed to fill series, so many of these species would really precipitate, polymerise or react further, or form too slowly to be seen, and none of that is considered.", "series": ["Binding of HO₂⁻, to give M(III) with 1 × peroxide, at a net charge of +2", "Binding of L, with a charge of −1, to give In(III) with 1 × L, at a net charge of +2", "Binding of HO₂⁻, to give In(III) with n × peroxide, at a net charge of +3 − n"], "method": {"solvent": "There are two models of the water, both inside a continuum. The fuller one gives each solute 12 explicit outer waters, beyond any that are bound to its centre. The other has no outer waters. The continuum has no hydrogen bonds, and hydrates small or highly charged ions too weakly, so without outer waters a reaction that neutralises charge is often too favourable by many powers of ten.", "structures": "The learned potential OrbMol-v2, with a cheap continuum and corrections from DFT, searched the number of bound waters, the donors, the protons' places, the shape and the conformation. The lowest forms were then relaxed in B3LYP-D4 by PySCF, in C-PCM water with SMD's radii, with def2-SVP on H to F, def2-TZVP on heavier atoms (less the main groups' f functions), and diffuse functions on N, chalcogens and halogens. They were ranked by their free energy in ωB97M-V, the main method, less 8 kJ/mol for each bound water, which is our estimate of its gain from outer waters. The lowest was given outer waters, as were any close second and any likely form with one or two more bound waters, which may last only among outer ones. The lowest of those was then taken, by that method and the potential's vibrations, or by DFT's own where those were in doubt. It's used in every method. The model with no outer waters uses the form from which that cluster was begun, which needn't be its own lowest. Except under its clusters, a species is described below as it is with no outer waters.", "outer_waters": "The learned potential searched about 250 arrangements of the outer waters on that form, and B3LYP-D4 relaxed the whole of the likeliest cluster in which the solute keeps its protons and ligands. Its vibrations are from one-sided differences of DFT's forces, less the potential's estimate of their anharmonic error. A solute X has the chemical potential of X(H₂O)₁₂, less that of (H₂O)₁₂ at a twelfth of the liquid's concentration. One minimum so stands for the liquid's many arrangements. Bound waters may come off as it relaxes, which leaves more than 12 outer ones, and those further ones are subtracted at water's own chemical potential. The solute's conformation isn't searched again among the waters, so it may keep an inner hydrogen bond that they would really open. A free ligand, or an ion with only water's ligands, usually has the mean of two or three independent searches. Any CCSD(T) value with outer waters is ωB97M-V's, plus what CCSD(T) changes in the reaction without them, in which each proton is for this counted as H₃O⁺ less H₂O. There is none if a species has another form among the waters.", "free_energies": "All methods share the terms for nuclear motion: a rigid rotor with B3LYP-D4's unscaled harmonic vibrations, from differences of its forces, with Grimme's free-rotor entropy for modes under about 100 cm⁻¹. Small imaginary wavenumbers, which waters' nearly free turns often give, count as real. The terms include the spin's multiplicity and the symmetry number, which for a complex and its clusters is that of its donors on the nearest ideal polyhedron, halved if it's chiral and its ligand isn't. A linear complex has the whole molecule's, if that is larger. Other forms, conformers and orbital degeneracy aren't counted. Solutes are at 1 mol/L, and water is the pure liquid.", "energies": "Final energies are single points by PySCF, in the def2-TZVPD basis with density fitting, in SMD's continuum of water at 25 °C, with SMD18's radii for Br and I and at least 2 Å for each metal. Elements past Kr have def2's scalar-relativistic core potentials, and there is no other relativity, no spin–orbit coupling and no counterpoise correction. The second continuum is C-PCM, with 1.2 times the van der Waals radii (1.32 Å for H, and at least 2.4 Å for metals) and no surface tensions. The values in a vacuum are on the same structures. There most ions with two or more negative charges don't bind their last electrons, which only the basis holds in. CCSD(T) is a composite estimate of its basis limit in a vacuum, with ωB97M-V's solvation energy added: Hartree–Fock in quadruple zeta, MP2's correlation extrapolated from triple and quadruple zeta (both by PySCF), and Psi4's DLPNO-CCSD(T) less its local MP2 in triple zeta, with its normal cut-offs, but for a tight one on pairs and looser ones on triples. The bases are jun-cc-pV(n+d)Z for H, B to F and Al to Cl, cc-pwCVnZ for the d block, and aug-cc-pwCVnZ less its highest diffuse shell for the heavier p block, with core potentials from Cu on. The d block's outer cores and the heavier p block's d shells are correlated, and other cores are frozen. On 14 small reactions of ours, the local approximation was 0.014 eV (0.6% of their mean size) from canonical CCSD(T) on average, and at most 0.04 eV (3%), and bound every complex a little too weakly.", "water": "With outer waters, a water molecule's chemical potential is the step from (H₂O)₁₂ to (H₂O)₁₃, by the means of about 16 searches of each. Without them, it's that of one molecule in the continuum, at 55.34 mol/L.", "properties": "Charges, spins and Wiberg's bond orders are of ωB97M-V's orbitals in SMD, in intrinsic atomic orbitals that are built on the free atoms' Hartree–Fock orbitals. The frontier levels are that calculation's too, where the lowest empty one is often a diffuse state, and the dipole is about the centre of mass.", "tests": "Of 464 species that were searched again with twice the starts, 13 came out over 14 kJ/mol lower with outer waters, which is 2.5 powers of ten in a constant, and 13 as much higher. The largest fall was 25 kJ/mol. Of 925 searches of outer waters on ions that had several, 1 ended over 25 kJ/mol above their middle one, or the lower of two. Such a stray is left out, but wouldn't be noticed in a complex with a ligand, which nearly always has only one. In 189 reactions with no outer waters, ωB97M-V/def2-QZVPPD was 2.9 kJ/mol from the main method on average (4.2% of their free energies' mean size). In 189 reactions with no outer waters, ωB97M-V by Psi4 was 0.9 kJ/mol from the main method on average (1.3% of their free energies' mean size).", "runs": "The runs below include those on rival forms, whose warnings needn't apply to the forms that are used."}, "results": [{"model": "with 12 outer waters", "equation": "[In(H₂O)₆]³⁺ + HO₂⁻ ⇌ [In(HO₂)(H₂O)₅]²⁺ + H₂O", "known_error": "Against 553 binding constants that were measured, or follow from measured constants, ωB97M-V's values with 12 outer waters were 2.5 powers of ten off on average (50% of their mean size), with a mean error of +1.8. The other methods' average misses were: PBE0-D3(BJ) 3.3, r²SCAN-D4 2.9, CCSD(T) 2.5 (on 131). Between like-charged cases that differ only in the ion or the ligand, the 2741 changes were off by 67% of their measured mean size, and 92% of the 1754 of a power of ten or more had the right sign. Within one oxidation state, the 2708 changes were off by 67% of their measured mean size, and 92% of the 1736 of a power of ten or more had the right sign. The check of ωB97M-V, whose marks were 2 powers of ten, 50% and 85%, was missed. For the 172 with a ligand that we class, like this one, as binding by two donors, the mean error was +2.3, with a standard deviation of 1.8. For the 51 with this case's charges, the mean error was +0.3, with a standard deviation of 2.1. For the 17 with this ion, the mean error was +0.4, with a standard deviation of 2.4. Too few have this ligand to give an error for those.", "scatter": "Independent searches of one solute's outer waters scatter by about 6 kJ/mol, which here is a standard deviation of about 1.4 in the value.", "log₁₀ K of binding": {"ωB97M-V": 7.1, "PBE0-D3(BJ)": 7.3, "r²SCAN-D4": 6.5, "CCSD(T)": 8.7}, "agreement": "The 4 methods agree in sign, and span 2.2, or 31% of ωB97M-V's value. They share the structures and the model of the water, whose errors aren't in that spread."}, {"model": "with no outer waters", "equation": "[In(H₂O)₆]³⁺ + HO₂⁻ ⇌ [In(HO₂)(H₂O)₅]²⁺ + H₂O", "known_error": "Against 553 binding constants that were measured, or follow from measured constants, ωB97M-V's values with no outer waters were 9.3 powers of ten off on average (185% of their mean size), with a mean error of +9.3. The other methods' average misses were: PBE0-D3(BJ) 10.0, r²SCAN-D4 10.1, LC-ωPBE-D3(BJ) 10.4, CCSD(T) 9.1 (on 188). Between like-charged cases that differ only in the ion or the ligand, the 2741 changes were off by 121% of their measured mean size, and 93% of the 1754 of a power of ten or more had the right sign. Within one oxidation state, the 2708 changes were off by 120% of their measured mean size, and 93% of the 1736 of a power of ten or more had the right sign. The check of ωB97M-V, whose marks were 2 powers of ten, 50% and 85%, was missed. For the 172 with a ligand that we class, like this one, as binding by two donors, the mean error was +9.8, with a standard deviation of 4.6. For the 51 with this case's charges, the mean error was +10.5, with a standard deviation of 5.4. For the 17 with this ion, the mean error was +11.2, with a standard deviation of 5.1. Too few have this ligand to give an error for those.", "log₁₀ K of binding": {"ωB97M-V": 17.4, "PBE0-D3(BJ)": 18.1, "r²SCAN-D4": 19.0, "LC-ωPBE-D3(BJ)": 17.0, "CCSD(T)": 19.0}, "agreement": "The 5 methods agree in sign, and span 2.0, or 11% of ωB97M-V's value. They share the structures and the model of the water, whose errors aren't in that spread.", "in_another_continuum": {"ωB97M-V in C-PCM": 28.3}}], "free_energy's_parts_kJ_per_mol": {"ωB97M-V energy in a vacuum": -1407.2, "ωB97M-V SMD solvation": 1292.5, "B3LYP-D4 nuclear motion, with spin and symmetry": 15.6, "total with no outer waters": -99.1, "ωB97M-V change to the model with outer waters": 58.5, "total with 12 outer waters": -40.6}, "species": [{"species": "[In(H₂O)₆]³⁺", "spin": "singlet", "coordination_number": 6, "shape": "octahedral", "bonds_to_the_centre": [{"donor": "H₂O", "B3LYP-D4_lengths_Å": [2.191, 2.192, 2.193, 2.193, 2.197, 2.199], "ωB97M-V_bond_orders": [0.33, 0.33, 0.33, 0.33, 0.33, 0.33]}], "ωB97M-V_charges_e": {"In": 1.79, "H₂O, on average": 0.2}, "most_positive_proton": {"on": "O", "ωB97M-V_charge_e": 0.451, "B3LYP-D4_bond_length_Å": 0.974}, "ωB97M-V_levels_eV": {"highest filled": -13.05, "lowest empty": -0.287}, "ωB97M-V_dipole_D": 6.04, "ωB97M-V_SMD_solvation_energy_kJ_per_mol": -1974.4, "CCSD_T1_diagnostic": 0.0109, "B3LYP-D4_zero_point_energy_kJ_per_mol": 389.9, "symmetry_number": 24, "searched": {"relaxations by the learned potential": 264, "constitutions ranked by DFT": 9, "forms that DFT began to relax": 6}, "other_forms": [{"form": "[In(H₂O)₇]³⁺", "spin": "singlet", "shape": "capped trigonal prismatic", "donors": {"H₂O": 7}, "free_energy_above_it_with_no_outer_waters_kJ_per_mol": {"ωB97M-V": 15.3, "PBE0-D3(BJ)": 21.7, "r²SCAN-D4": 11.4, "LC-ωPBE-D3(BJ)": 23.9}}, {"form": "[In(H₂O)₈]³⁺", "spin": "singlet", "shape": "square antiprismatic", "donors": {"H₂O": 8}, "free_energy_above_it_with_no_outer_waters_kJ_per_mol": {"ωB97M-V": 23.5, "PBE0-D3(BJ)": 35.5, "r²SCAN-D4": 18.6, "LC-ωPBE-D3(BJ)": 40.1}}], "forms_compared_with_outer_waters": {"about": "Each is from its own search, and as DFT left it. Their free energies are by ωB97M-V and the learned potential's vibrations, and are unsure by about 10 kJ/mol. ", "forms": [{"form": "[In(H₂O)₆]³⁺", "spin": "singlet", "shape": "octahedral", "donors": {"H₂O": 6}, "free_energy_kJ_per_mol": 0}, {"form": "[In(H₂O)₈]³⁺", "spin": "singlet", "shape": "dodecahedral", "donors": {"H₂O": 8}}]}, "its_clusters_with_outer_waters": [{"hydrogen_bonds_given_to_the_outer_waters": 12, "hydrogen_bonds_taken_from_them": 3, "ωB97M-V_charge_on_them_e": 0.91, "B3LYP-D4_bonds_to_the_centre_Å": {"H₂O": [2.196, 2.199, 2.2, 2.203, 2.204, 2.215]}, "ωB97M-V_chemical_potential_less_that_with_no_outer_waters_kJ_per_mol": -68.6}, {"hydrogen_bonds_given_to_the_outer_waters": 12, "hydrogen_bonds_taken_from_them": 2, "ωB97M-V_charge_on_them_e": 0.98, "B3LYP-D4_bonds_to_the_centre_Å": {"H₂O": [2.168, 2.185, 2.198, 2.198, 2.219, 2.233]}, "ωB97M-V_chemical_potential_less_that_with_no_outer_waters_kJ_per_mol": -74.7}]}, {"species": "HO₂⁻", "spin": "singlet", "the_ligands'_movable_protons_are_on": {"O": 1}, "most_positive_proton": {"on": "O", "ωB97M-V_charge_e": 0.394, "B3LYP-D4_bond_length_Å": 0.971}, "ωB97M-V_most_negative_donor's_charge_e": -0.85, "ωB97M-V_levels_eV": {"highest filled": -8.121, "lowest empty": 1.699}, "ωB97M-V_dipole_D": 3.72, "ωB97M-V_SMD_solvation_energy_kJ_per_mol": -365.7, "CCSD_T1_diagnostic": 0.021, "B3LYP-D4_zero_point_energy_kJ_per_mol": 34.9, "symmetry_number": 1, "searched": {"relaxations by the learned potential": 88, "constitutions ranked by DFT": 1, "forms that DFT began to relax": 3}, "its_clusters_with_outer_waters": [{"hydrogen_bonds_given_to_the_outer_waters": 1, "hydrogen_bonds_taken_from_them": 5, "ωB97M-V_charge_on_them_e": -0.4, "ωB97M-V_chemical_potential_less_that_with_no_outer_waters_kJ_per_mol": -34.4}, {"hydrogen_bonds_given_to_the_outer_waters": 1, "hydrogen_bonds_taken_from_them": 5, "ωB97M-V_charge_on_them_e": -0.4, "ωB97M-V_chemical_potential_less_that_with_no_outer_waters_kJ_per_mol": -32.3}, {"hydrogen_bonds_given_to_the_outer_waters": 1, "hydrogen_bonds_taken_from_them": 4, "ωB97M-V_charge_on_them_e": -0.36, "ωB97M-V_chemical_potential_less_that_with_no_outer_waters_kJ_per_mol": -36.6}]}, {"species": "[In(HO₂)(H₂O)₅]²⁺", "spin": "singlet", "coordination_number": 6, "shape": "octahedral", "opposite_each_other": ["H₂O and H₂O", "H₂O and H₂O", "H₂O and O of HO₂"], "bonds_to_the_centre": [{"donor": "O of HO₂", "B3LYP-D4_lengths_Å": [2.101], "ωB97M-V_bond_orders": [0.52]}, {"donor": "H₂O", "B3LYP-D4_lengths_Å": [2.211, 2.221, 2.232, 2.235, 2.24], "ωB97M-V_bond_orders": [0.31, 0.31, 0.3, 0.3, 0.3]}], "ωB97M-V_charges_e": {"In": 1.7, "HO₂": -0.59, "H₂O, on average": 0.18}, "the_ligands'_movable_protons_are_on": {"O": 1}, "most_positive_proton": {"on": "O", "ωB97M-V_charge_e": 0.448, "B3LYP-D4_bond_length_Å": 0.974}, "ωB97M-V_levels_eV": {"highest filled": -10.024, "lowest empty": -0.066}, "ωB97M-V_dipole_D": 13.27, "ωB97M-V_SMD_solvation_energy_kJ_per_mol": -1016.8, "CCSD_T1_diagnostic": 0.0139, "B3LYP-D4_zero_point_energy_kJ_per_mol": 369.0, "symmetry_number": 4, "searched": {"relaxations by the learned potential": 396, "constitutions ranked by DFT": 35, "forms that DFT began to relax": 6}, "other_forms": [{"form": "[In(HO₂)(H₂O)₆]²⁺", "spin": "singlet", "shape": "capped octahedral", "donors": {"O of HO₂": 1, "H₂O": 6}, "the_ligands'_movable_protons_are_on": {"O": 1}, "free_energy_above_it_with_no_outer_waters_kJ_per_mol": {"ωB97M-V": 13.3, "PBE0-D3(BJ)": 19.8, "r²SCAN-D4": 9.6, "LC-ωPBE-D3(BJ)": 21.7}}], "B3LYP-D4_harmonic_wavenumbers_cm⁻¹": "47 53 68 80 89 94 101 118 126 133 140 141 146 164 266 273 298 309 346 356 377 402 462 470 471 489 501 626 632 655 664 672 783 925 1315 1568 1573 1575 1577 1582 3466 3715 3721 3723 3723 3725 3769 3787 3795 3796 3797", "B3LYP-D4_atoms_Å": "In 0.000 0.000 0.000; O -0.736 -2.552 -1.244; O -0.528 -1.174 -1.661; O 0.619 1.155 1.781; O 0.189 -1.883 1.189; O 2.178 0.002 -0.488; O -2.098 0.431 0.658; O -0.125 1.889 -1.161; H -1.706 -2.639 -1.266; H 0.920 0.609 2.530; H -0.069 1.744 2.139; H -0.177 -2.528 0.538; H -0.378 -1.933 1.978; H 2.776 0.162 0.263; H 2.491 -0.818 -0.911; H -2.772 -0.111 0.211; H -2.263 0.331 1.612; H 0.713 2.378 -1.242; H -0.781 2.527 -0.830", "forms_compared_with_outer_waters": {"about": "Each is from its own search, and as DFT left it. Their free energies are by ωB97M-V and the learned potential's vibrations, and are unsure by about 10 kJ/mol. ", "forms": [{"form": "[In(HO₂)(H₂O)₅]²⁺", "spin": "singlet", "shape": "octahedral", "donors": {"O of HO₂": 1, "H₂O": 5}, "the_ligands'_movable_protons_are_on": {"O": 1}, "free_energy_kJ_per_mol": 0}, {"form": "[In(HO₂)(H₂O)₆]²⁺", "spin": "singlet", "shape": "capped octahedral", "donors": {"O of HO₂": 1, "H₂O": 6}, "the_ligands'_movable_protons_are_on": {"O": 1}, "free_energy_kJ_per_mol": 15}]}, "its_clusters_with_outer_waters": [{"hydrogen_bonds_given_to_the_outer_waters": 10, "hydrogen_bonds_taken_from_them": 3, "ωB97M-V_charge_on_them_e": 0.69, "B3LYP-D4_bonds_to_the_centre_Å": {"O of HO₂": [2.126], "H₂O": [2.178, 2.21, 2.216, 2.232, 2.27]}, "ωB97M-V_chemical_potential_less_that_with_no_outer_waters_kJ_per_mol": -56.6}], "the_first_cluster's_B3LYP-D4_atoms_Å": "In 0.000 0.000 0.000; O -0.851 -2.570 -1.243; O -0.002 -1.437 -1.567; O -0.022 1.120 1.905; O -0.097 -1.842 1.324; O 2.213 -0.004 0.106; O -2.226 0.145 0.059; O 0.251 1.707 -1.328; H -1.744 -2.254 -1.526; H -0.490 0.596 2.605; H -0.449 2.018 1.846; H -0.614 -2.483 0.795; H -0.576 -1.649 2.174; H 2.531 0.766 0.654; H 2.526 -0.831 0.564; H -2.655 -0.364 -0.688; H -2.563 1.086 0.001; H 0.655 2.508 -0.897; H -0.570 2.021 -1.825; O 5.092 2.645 2.877; H 5.008 3.204 3.666; H 5.544 1.846 3.191; O -0.972 3.588 1.471; H -1.068 4.222 2.198; H -0.178 3.872 0.953; O -3.024 2.680 -0.058; H -3.900 2.920 0.278; H -2.363 3.132 0.523; O -3.194 -1.310 -1.930; H -3.120 -0.767 -2.759; H -4.090 -1.678 -1.907; O -3.678 -0.660 2.329; H -4.269 0.072 2.566; H -3.236 -0.373 1.499; O 2.729 2.142 1.622; H 2.039 1.937 2.275; H 3.567 2.310 2.123; O -2.604 0.292 -4.004; H -3.069 0.305 -4.854; H -1.701 -0.096 -4.180; O -1.249 -0.727 3.461; H -2.217 -0.706 3.239; H -1.171 -0.944 4.402; O -1.892 2.554 -2.587; H -2.475 2.646 -1.803; H -2.244 1.795 -3.107; O 2.665 -2.358 1.317; H 1.703 -2.380 1.503; H 3.094 -2.340 2.186; O 1.306 3.782 0.011; H 1.772 4.515 -0.418; H 1.964 3.317 0.589; O -0.184 -0.835 -4.144; H 0.540 -0.219 -4.331; H -0.091 -1.065 -3.173"}], "run_times": ["a search by a learned potential (OrbMol-v2, with a cheap continuum), with single points by B3LYP-D4 in C-PCM water in PySCF, 4 runs (3 to 25 atoms): 18 to 367 s each on 8 vCPUs (AMD EPYC).", "relaxation of the likeliest forms by B3LYP-D4 in C-PCM water, in PySCF, 4 runs (19 to 25 atoms): 99 to 1,128 s each on 8 vCPUs (AMD EPYC, Intel Xeon).", "a search by a learned potential (OrbMol-v2, with a cheap continuum), with single points and forces by B3LYP-D4 in C-PCM water in PySCF, 3 runs (22 to 25 atoms): 411 to 432 s each on 8 vCPUs (AMD EPYC).", "relaxation of the likeliest forms by B3LYP-D4 in C-PCM water, in PySCF, 2 runs (3 atoms): 17 to 31 s each on 4 vCPUs (AMD EPYC).", "vibrations by B3LYP-D4 in C-PCM water, in PySCF, 2 runs (3 atoms): 5 to 7 s each on 4 vCPUs (AMD EPYC).", "def2-TZVPD single points in PySCF, in four functionals in SMD water, and in ωB97M-V also in C-PCM and a vacuum, 11 runs (3 to 25 atoms): 11 to 806 s each on 4 vCPUs (AMD EPYC, Intel Xeon).", "vibrations by B3LYP-D4 in C-PCM water, in PySCF, 6 runs (19 to 25 atoms): 238 to 566 s each on 16 vCPUs (AMD EPYC, Intel Xeon).", "a search of outer waters by a learned potential (OrbMol-v2, with a cheap continuum), 9 runs (39 to 61 atoms): 526 to 1,232 s each on 32 vCPUs (AMD EPYC, Intel Xeon).", "relaxation with outer waters by B3LYP-D4 in C-PCM water, in PySCF, 9 runs (39 to 61 atoms): 289 to 1,228 s each on 16 vCPUs (AMD EPYC, Intel Xeon).", "def2-TZVPD single points in PySCF, in three functionals in SMD water, 3 runs (55 atoms): 1,072 to 1,727 s each on 16 vCPUs (AMD EPYC).", "def2-TZVPD single points in PySCF, in three functionals in SMD water, 3 runs (58 to 61 atoms): 846 to 1,000 s each on 32 vCPUs (AMD EPYC, Intel Xeon).", "vibrations with outer waters by B3LYP-D4 in C-PCM water, in PySCF, 9 runs (39 to 55 atoms): 663 to 3,442 s each on 32 vCPUs (AMD EPYC, Intel Xeon).", "def2-TZVPD single points in PySCF, in three functionals in SMD water, 3 runs (39 atoms): 1,070 to 1,214 s each on 8 vCPUs (AMD EPYC)."]}